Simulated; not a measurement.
{"formula": "Li2AlF5", "space_group": "Cmcm", "property": "relaxed structure and formation energy", "method": {"name": "r²SCAN", "program": "dft", "known_error": "On oxides and halides in our tests, it missed measured formation enthalpies by 0.07 eV per atom and volumes by 1% on average. Its competing phases and elements may have used any of our builds. Put on one zero, their energies agreed within 0.13 meV per atom in nine of ten, but about one magnetic run in fifty ended in another state."}, "notes": ["A learned potential took the relaxation's first steps, and DFT finished it. No distortion of lower symmetry was looked for, except any that an order of spins or orbitals brings, so the crystal may be unstable against one.", "The hull is built from a list of measured and predicted phases of these elements, in the same method. Most of those were relaxed by a learned potential and then loosely by DFT, which in a few left the potential's cell as it was.", "A label such as F1 counts that element's sites, in the structure's order.", "The formation energy is relative to bcc Li, fcc Al and F₂ molecules.", "The gap of a halide in r²SCAN is typically 25 to 35% too narrow, by our tests."], "structure": {"cell": {"a": 3.602, "b": 9.882, "c": 9.649}, "sites": [["Li", "8f", 0, 0.1214, 0.0661], ["Al", "4c", 0, 0.8132, 0.25], ["F", "4c", 0, 0.2984, 0.25], ["F", "8f", 0, 0.0606, 0.6195], ["F", "8f", 0, 0.3133, 0.6129]], "relaxed_in": "r²SCAN", "before_relaxation": {"source": "a calculated one from the Alexandria database", "space_group": "Cmcm", "cell": {"a": 3.647, "b": 10.091, "c": 9.848}, "sites": [["Li", "8f", 0, 0.1216, 0.0665], ["Al", "4c", 0, 0.8147, 0.25], ["F", "4c", 0, 0.2999, 0.25], ["F", "8f", 0, 0.0609, 0.6199], ["F", "8f", 0, 0.3115, 0.6145]]}}, "values": {"formation_energy_eV_per_atom": -3.523, "energy_above_hull_meV_per_atom": 19, "cohesive_energy_eV_per_atom": 4.92, "band_gap_eV": 8.59, "gap_is_direct": true, "least_direct_gap_eV": 8.59, "density_g_per_cm3": 2.63, "volume_Å3_per_atom": 10.73, "magnetic_order": "none", "dimensions_of_bonding": 3, "is_polar": false, "nearest_neighbours_Å": {"Al–F": 1.77, "Li–F": 1.87}, "neighbours": {"Li": "6 F (4 at 1.87 to 1.97 and 2 at 2.49 to 2.56 Å)", "Al": "6 F (2 at 1.77, 2 at 1.81 and 2 at 1.82 Å) [AlF₆ octahedron, angles 87 to 93°]", "F1": "2 Al at 1.81 Å (171° apart) and 2 Li at 2.49 Å", "F2": "1 Al at 1.77 Å and 2 Li at 1.87 and 1.89 Å", "F3": "1 Al at 1.82 Å and 3 Li (2 at 1.97 and 1 at 2.56 Å)"}, "shortest_distances_of_other_pairs_Å": {"Li–Li": 2.72, "Li–Al": 3.12, "Al–Al": 3.6}, "lowest_mixture_of_other_formulas": [{"formula": "Li3AlF6", "space_group": "C2/c", "share_of_atoms": 0.833, "formation_energy_eV_per_atom": -3.476, "structure_is_from": "the Materials Project"}, {"formula": "AlF3", "space_group": "R-3c", "share_of_atoms": 0.167, "formation_energy_eV_per_atom": -3.87, "structure_is_from": "the Materials Project"}], "energy_above_that_mixture_meV_per_atom": 19}, "notes_on_the_results": {"notes": ["Through its 6 F, Li shares edges with 3 Li and 3 Al, and corners with 3 Li (Li–F–Li 91 to 133°) and 1 Al. Through its 6 F, Al shares edges with 6 Li, and corners with 2 Li and 2 Al (Al–F–Al 171°).", "Learned potentials relaxed some other structures of this formula and put them higher, and DFT didn't calculate them. The nearest is in space group P4mm, and is estimated to lie about 125 meV per atom higher.", "The relaxed crystal is itself among the listed phases, one from Alexandria.", "No moments survive from a start with parallel spins.", "The band gap is direct, at Γ."]}, "run_times": {"relaxation_and_ground_state": ["The learned potential PET-MAD, first guess at the structure, which DFT may not use (16 atoms): 13 s on 4 vCPUs (Intel Xeon).", "r²SCAN single point, 2 runs (16 atoms): 11 s (80 k-points, spin-polarised) and 15 s (240 k-points) on 4 vCPUs (Intel Xeon).", "r²SCAN relaxation (16 atoms, 80 k-points, 4 steps): 14 s on 4 vCPUs (AMD EPYC).", "r²SCAN single point with band energies (16 atoms, 80 k-points, bands at 84 k-points): 7 s on 16 vCPUs (AMD EPYC).", "r²SCAN single point with band energies (16 atoms, 80 k-points, bands at 4 k-points): 10 s on 4 vCPUs (AMD EPYC).", "Together these used 6.1 vCPU-minutes."]}}